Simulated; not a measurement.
{"material": "amorphous SiO₂/largely crystalline HfO₂ with an oxide layer of 75% Po and 25% Ta", "family": "dipole layers between amorphous silica and largely crystalline hafnia", "design": {"dopant": "Po", "codopant": "Ta", "share": 25}, "added_cations_1e14_per_cm2": {"Po": 5.44, "Ta": 1.81}, "method": "Learned potentials made this structure. NEP89 quenched the two films, and PET-MAD relaxed them, and then, with every mass set to 25 u, melted the middle of the stack at 5000 K, held it at 3200 K for 4.5 ps, cooled it to 1400 K in 9 ps and then to 100 K, and relaxed it. r²SCAN at 500 eV (PAW, Γ point, dipole correction) then relaxed it for up to 12 steps, towards 0.12 eV/Å. Atoms tagged 0 stayed where the potentials put them, and those tagged 2 moved as one body. The undoped stacks' and crystalline oxides' values were calculated beforehand in the DFT code, with the same PAW files. A threshold shift is the vacuum step of a blank, which is the same stack with a layer of HfO₂, less this stack's.", "check_against_measurements": "This method missed its check: for six elements, differences between mean shifts were 0.32 V off, where 0.25 was allowed and predicting no change gives 0.44. That supports a large change's direction, and not its size. The other quantities are unchecked. No measured shift was compared for Po.", "limits": "There is no silicon channel, gate metal or fixed charge, and the layer was put at the interface by hand. The potentials have no explicit long-range electrostatics. PET-MAD's energies favour large dipoles more than r²SCAN's do, so it probably exaggerates differences between layers. The slab's free faces can set its gap. The melt's height is fixed by an assumed volume for each oxide, which the added thickness mostly repeats.", "note": "This is one small glass. Its step scatters from glass to glass by 0.6 to 1.2 V, depending on the layer, so only the mean of many is a prediction. A state's shares are as the DFT code divides it among the atoms, and another division would give other shares.", "zero_of_the_shifts": "The blank only adds HfO₂ to HfO₂, which should shift nothing, yet its vacuum step lies 0.26 ± 0.05 V from that of the stack with no layer, for an unknown cause. So the zero of these shifts is unsure by about that much, and those from the blank were mostly more negative than the measured ones.", "threshold_shift_of_all_cells_V": {"mean": -0.857, "standard_error": 0.063, "cells": 126, "mean_from_the_stack_with_no_layer": -0.587}, "r2SCAN": {"vacuum_step_hafnia_less_silica_eV": -1.173, "slab_gap_eV": 3.035, "highest_filled_state_shares": {"O": 0.95, "Si": 0.05, "Hf": 0.0, "Po": 0.0, "Ta": 0.0}, "lowest_empty_state_shares": {"O": 0.45, "Si": 0.01, "Hf": 0.02, "Po": 0.49, "Ta": 0.03}, "threshold_shift_V": 0.257, "largest_force_left_eV_per_angstrom": 0.173, "dopants": {"Po": {"effective_coordination_number": 3.5, "oxygen_bond_angstrom": 2.063, "share_of_its_oxygens_on_Si": 0.35, "share_of_its_oxygens_on_Hf": 0.45}, "Ta": {"effective_coordination_number": 5.48, "oxygen_bond_angstrom": 1.97, "share_of_its_oxygens_on_Si": 0.08, "share_of_its_oxygens_on_Hf": 0.75}}, "Si_O_Si_bridges": 43, "oxygens_on_one_Si": 11, "O_O_bonds": 0}, "structure_from_the_learned_potentials": {"cell_angstrom": [10.5, 10.5, 30.0], "elements": "O O O O O O O O O O Si O O Si O Si O Si Si Si O O Si O Si Si O O O O O O O O O Si Si Si Si O O O O Si Si Si Si O O O O O O Si O Si Si Si O Si Si O O O Si O O O O O O O O O Hf O O Hf O O O O Hf Hf O Hf Hf O O O O O O O Hf Hf Hf O O O Hf O O O O Hf O O O O O Hf Hf O O O O Hf O O O Hf Hf O O Hf Hf O O O Hf O Hf O O Hf Hf O Hf O Hf O O O O O Po O Po O O Ta O O O O O Po O O O O Po O O Po O Po Ta", "tags": "1111110101100110011011001100011111101000000011001010110101000101010000002122121222221111211211111221122111122212122222112121221122222111112122111111111111111111111111111", "positions_angstrom": [[1.85, 4.951, 12.049], [7.49, 3.522, 12.672], [9.576, 10.349, 13.488], [1.358, 0.604, 10.206], [0.765, 8.627, 12.361], [6.315, 4.857, 16.999], [4.453, 9.65, 6.888], [8.026, 10.453, 15.618], [8.537, 1.467, 6.439], [7.987, 7.093, 10.42], [3.29, 4.507, 11.385], [7.376, 3.233, 5.126], [0.946, 4.693, 7.128], [0.894, 2.658, 16.94], [5.895, 0.11, 10.749], [6.876, 3.673, 9.049], [5.668, 2.308, 6.651], [5.92, 10.23, 12.344], [1.628, 2.214, 10.446], [7.638, 4.477, 6.167], [7.577, 4.602, 10.118], [6.952, 2.121, 9.541], [7.037, 1.801, 5.911], [3.736, 7.984, 8.947], [8.632, 3.654, 13.828], [10.458, 10.323, 9.659], [4.227, 7.091, 6.54], [0.634, 2.072, 6.719], [2.06, 8.692, 7.021], [1.907, 0.221, 13.86], [4.481, 0.1, 12.982], [3.704, 5.594, 10.229], [7.034, 0.697, 13.163], [0.457, 2.804, 11.398], [9.533, 10.041, 10.925], [10.15, 5.696, 7.152], [9.744, 9.211, 12.321], [1.544, 3.213, 7.457], [5.978, 0.838, 9.298], [6.539, 0.26, 5.534], [0.088, 8.867, 8.853], [5.784, 6.479, 8.516], [7.687, 3.846, 7.665], [4.573, 2.698, 7.777], [7.137, 7.5, 11.821], [4.709, 6.835, 9.711], [0.469, 8.68, 7.271], [9.09, 5.178, 6.026], [5.564, 7.319, 10.958], [5.279, 3.87, 8.692], [6.355, 8.747, 12.649], [10.352, 9.984, 6.496], [3.051, 2.89, 10.992], [8.358, 0.607, 14.202], [9.738, 0.863, 8.626], [0.337, 4.333, 11.95], [5.798, 6.813, 6.909], [8.751, 5.742, 10.065], [4.536, 1.378, 8.733], [9.944, 0.983, 7.026], [3.575, 8.362, 7.358], [7.01, 6.212, 12.857], [6.461, 5.6, 6.08], [0.776, 4.104, 16.201], [6.073, 9.755, 6.751], [2.291, 2.46, 17.711], [9.519, 5.755, 8.645], [6.605, 8.215, 6.599], [3.15, 3.108, 7.116], [6.627, 10.364, 8.166], [1.504, 2.949, 9.045], [10.481, 7.232, 6.754], [4.538, 1.388, 23.057], [8.696, 8.29, 18.783], [1.036, 8.109, 24.446], [1.033, 9.363, 22.863], [6.583, 9.252, 17.471], [6.285, 5.524, 23.346], [10.086, 4.181, 13.376], [1.038, 6.637, 23.058], [6.284, 4.15, 24.816], [8.032, 9.365, 22.863], [9.785, 5.526, 23.346], [4.538, 2.857, 24.448], [8.159, 4.682, 15.006], [8.019, 9.225, 20.63], [8.453, 8.825, 16.753], [9.709, 7.954, 20.974], [8.035, 6.64, 23.056], [7.869, 7.386, 15.577], [6.37, 2.782, 21.085], [1.039, 4.111, 22.866], [2.807, 10.448, 21.106], [6.215, 0.023, 21.202], [4.669, 9.107, 17.346], [1.099, 9.164, 20.745], [2.632, 6.471, 19.436], [2.787, 1.71, 24.874], [2.785, 4.15, 24.824], [1.436, 2.234, 20.208], [7.937, 4.14, 20.681], [9.781, 1.711, 24.873], [2.788, 6.961, 24.874], [6.27, 5.299, 21.222], [9.739, 5.36, 21.222], [4.573, 9.057, 20.739], [7.403, 3.056, 18.924], [6.285, 9.401, 24.822], [8.036, 1.393, 23.048], [4.536, 6.639, 23.055], [2.849, 7.851, 20.989], [9.783, 0.275, 23.347], [4.705, 4.035, 20.806], [6.284, 6.958, 24.873], [9.786, 6.961, 24.872], [4.542, 9.364, 22.861], [4.533, 4.112, 22.865], [2.785, 0.275, 23.346], [9.933, 6.616, 17.384], [8.234, 5.601, 19.247], [1.035, 1.388, 23.063], [6.177, 1.402, 19.586], [4.537, 8.109, 24.446], [9.896, 10.485, 21.231], [2.786, 9.402, 24.815], [8.036, 2.859, 24.442], [2.772, 1.12, 19.094], [4.242, 2.349, 19.835], [8.036, 4.117, 22.86], [6.29, 1.708, 24.871], [8.035, 8.109, 24.447], [9.784, 4.152, 24.818], [6.288, 0.272, 23.346], [4.21, 7.895, 18.892], [2.469, 8.492, 14.904], [9.961, 1.303, 19.587], [0.839, 3.984, 20.814], [0.853, 5.293, 19.299], [1.036, 2.86, 24.45], [5.126, 7.209, 16.605], [2.786, 5.522, 23.351], [9.781, 9.402, 24.818], [1.034, 7.768, 19.257], [6.356, 8.1, 20.522], [0.988, 10.471, 19.128], [10.107, 2.398, 17.898], [7.141, 2.944, 16.83], [4.585, 10.375, 19.097], [2.712, 9.127, 12.964], [0.005, 9.194, 16.244], [9.551, 2.859, 20.789], [1.499, 10.159, 15.705], [2.762, 4.989, 21.104], [8.646, 8.091, 12.485], [8.087, 0.426, 19.403], [5.692, 3.291, 14.95], [4.451, 5.287, 19.161], [5.591, 2.787, 13.041], [2.446, 6.363, 17.359], [4.468, 4.485, 12.518], [5.794, 1.64, 17.514], [8.741, 2.172, 14.494], [0.925, 6.152, 16.137], [9.926, 5.314, 11.085], [0.86, 1.425, 15.865], [6.014, 6.429, 18.378], [2.927, 10.225, 16.987], [6.556, 6.043, 14.842], [9.801, 6.702, 19.461]]}, "structure_after_r2SCAN": {"cell_angstrom": [10.5, 10.5, 30.0], "elements": "O O O O O O O O O O Si O O Si O Si O Si Si Si O O Si O Si Si O O O O O O O O O Si Si Si Si O O O O Si Si Si Si O O O O O O Si O Si Si Si O Si Si O O O Si O O O O O O O O O Hf O O Hf O O O O Hf Hf O Hf Hf O O O O O O O Hf Hf Hf O O O Hf O O O O Hf O O O O O Hf Hf O O O O Hf O O O Hf Hf O O Hf Hf O O O Hf O Hf O O Hf Hf O Hf O Hf O O O O O Po O Po O O Ta O O O O O Po O O O O Po O O Po O Po Ta", "tags": "1111110101100110011011001100011111101000000011001010110101000101010000002122121222221111211211111221122111122212122222112121221122222111112122111111111111111111111111111", "positions_angstrom": [[1.737, 4.998, 12.056], [7.329, 3.603, 12.56], [9.388, 10.505, 13.542], [1.342, 0.629, 10.244], [0.595, 8.662, 12.745], [5.836, 4.931, 16.841], [4.453, 9.65, 6.888], [7.708, 10.639, 15.62], [8.537, 1.467, 6.439], [7.957, 7.163, 10.447], [3.172, 4.581, 11.378], [7.376, 3.233, 5.126], [0.946, 4.693, 7.128], [0.162, 2.782, 16.846], [5.846, 0.093, 10.729], [6.876, 3.673, 9.049], [5.668, 2.308, 6.651], [5.766, 10.249, 12.325], [1.568, 2.25, 10.464], [7.638, 4.477, 6.167], [7.544, 4.656, 10.09], [6.944, 2.126, 9.566], [7.037, 1.801, 5.911], [3.736, 7.984, 8.947], [8.399, 3.785, 13.778], [10.459, 10.324, 9.668], [4.227, 7.091, 6.54], [0.634, 2.072, 6.719], [2.06, 8.692, 7.021], [1.671, 0.424, 13.836], [4.314, 0.231, 12.878], [3.62, 5.614, 10.189], [6.848, 0.743, 13.12], [0.371, 2.861, 11.374], [9.592, 10.048, 10.973], [10.15, 5.696, 7.152], [9.626, 9.304, 12.43], [1.544, 3.213, 7.457], [5.978, 0.838, 9.298], [6.539, 0.26, 5.534], [0.088, 8.867, 8.853], [5.784, 6.479, 8.516], [7.687, 3.846, 7.665], [4.573, 2.698, 7.777], [7.005, 7.551, 11.818], [4.675, 6.822, 9.682], [0.469, 8.68, 7.271], [9.09, 5.178, 6.026], [5.512, 7.323, 10.922], [5.279, 3.87, 8.692], [6.066, 8.742, 12.679], [10.352, 9.984, 6.496], [2.974, 2.94, 11.04], [8.12, 0.746, 14.204], [9.738, 0.863, 8.626], [0.219, 4.38, 11.954], [5.798, 6.813, 6.909], [8.701, 5.811, 10.047], [4.536, 1.378, 8.733], [9.944, 0.983, 7.026], [3.575, 8.362, 7.358], [6.92, 6.26, 12.822], [6.461, 5.6, 6.08], [0.028, 4.218, 16.102], [6.073, 9.755, 6.751], [1.538, 2.609, 17.636], [9.519, 5.755, 8.645], [6.605, 8.215, 6.599], [3.15, 3.108, 7.116], [6.627, 10.364, 8.166], [1.504, 2.949, 9.045], [10.481, 7.232, 6.754], [3.764, 1.495, 22.895], [7.917, 8.402, 18.664], [0.262, 8.216, 24.284], [0.26, 9.47, 22.701], [5.841, 9.326, 17.097], [5.511, 5.631, 23.184], [9.892, 4.245, 13.343], [0.264, 6.744, 22.896], [5.51, 4.256, 24.654], [7.258, 9.472, 22.701], [9.012, 5.633, 23.184], [3.764, 2.964, 24.286], [7.851, 4.817, 14.924], [7.247, 9.339, 20.488], [7.8, 8.924, 16.677], [8.942, 8.061, 20.846], [7.262, 6.747, 22.894], [7.296, 7.519, 15.441], [5.595, 2.9, 20.908], [0.265, 4.218, 22.704], [2.051, 10.559, 20.91], [5.458, 0.127, 21.034], [3.91, 9.115, 17.015], [0.327, 9.274, 20.585], [1.884, 6.59, 19.231], [2.014, 1.817, 24.712], [2.011, 4.258, 24.662], [0.656, 2.33, 20.067], [7.173, 4.252, 20.545], [9.007, 1.818, 24.711], [2.014, 7.068, 24.712], [5.484, 5.404, 21.049], [8.998, 5.485, 21.056], [3.829, 9.169, 20.526], [6.796, 3.126, 18.828], [5.511, 9.508, 24.66], [7.262, 1.5, 22.886], [3.762, 6.746, 22.893], [2.11, 7.969, 20.78], [9.01, 0.382, 23.185], [3.924, 4.139, 20.643], [5.511, 7.065, 24.711], [9.012, 7.068, 24.71], [3.768, 9.471, 22.699], [3.759, 4.219, 22.703], [2.011, 0.382, 23.184], [9.112, 6.728, 17.28], [7.432, 5.742, 19.132], [0.261, 1.494, 22.901], [5.423, 1.507, 19.411], [3.764, 8.216, 24.284], [9.105, 10.595, 21.079], [2.012, 9.509, 24.653], [7.262, 2.966, 24.28], [2.033, 1.191, 18.963], [3.493, 2.446, 19.661], [7.262, 4.224, 22.698], [5.516, 1.815, 24.709], [7.261, 8.216, 24.285], [9.01, 4.259, 24.656], [5.514, 0.379, 23.184], [3.469, 7.99, 18.656], [2.649, 8.943, 15.113], [9.182, 1.433, 19.474], [0.1, 4.091, 20.657], [0.087, 5.395, 19.121], [0.262, 2.968, 24.288], [4.477, 7.191, 16.422], [2.013, 5.63, 23.189], [9.007, 9.509, 24.656], [0.256, 7.87, 19.113], [5.596, 8.198, 20.308], [0.174, 10.582, 19.0], [9.327, 2.488, 17.729], [6.646, 3.018, 16.756], [3.904, 10.475, 18.893], [2.607, 9.351, 13.097], [-0.436, 9.132, 16.037], [8.809, 2.991, 20.683], [0.933, 10.315, 15.612], [2.0, 5.114, 20.927], [8.414, 8.299, 12.52], [7.325, 0.5, 19.22], [5.441, 3.26, 14.726], [3.708, 5.366, 18.959], [5.454, 2.853, 12.828], [1.65, 6.525, 17.156], [4.359, 4.591, 12.495], [5.177, 1.832, 17.333], [8.446, 2.316, 14.47], [0.076, 6.251, 16.029], [9.865, 5.398, 11.084], [0.196, 1.505, 15.784], [5.284, 6.505, 18.218], [2.127, 10.421, 17.073], [6.175, 6.056, 14.707], [9.048, 6.785, 19.36]]}, "run_times": ["melt and quench of 2 cells with the learned potential PET-MAD, 64 runs (169 atoms): 2,143 to 4,948 s each on 4 vCPUs (AMD EPYC, Intel Xeon).", "r²SCAN relaxation, 128 runs (169 atoms): 543 to 2,041 s each on 16 vCPUs (AMD EPYC, Intel Xeon).", "HSE06 single point, 4 runs (169 atoms): 779 to 1,603 s each on 16 vCPUs (AMD EPYC)."]}